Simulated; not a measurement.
{"formula": "Ba8PdPt3", "space_group": "R-3m", "property": "orbital make-up of the electronic states", "method": {"name": "r²SCAN+rVV10, with Löwdin's projections of the states", "program": "our DFT code", "known_error": "In our tests on 61 crystals, our DFT code and VASP agreed within 0.05 eV on a centre and 1 point on a share nine times in ten, but another choice of orbitals often changes a share by 10 to 60% of itself, and typically moves a centre by 0.1 eV, or by 0.3 for an early metal's d and 0.7 for a metal's p."}, "notes": ["Our DFT code projects the states on free atoms' orbitals, made orthogonal by Löwdin's method, and our own script averages over energy, so counts and shares are approximate.", "A shell's centre is the mean energy of the middle 80% of its filled states, over all its element's atoms, and its marks are the means around their 10% and 90% points. Its count includes its share of the bonds, so a formally empty shell has one too.", "Energies are from the Fermi level, and states are counted down to −12 eV, or −17 for Ba 5p. A shell may have gaps between its marks, so its centre is a mean and needn't be a level. Weight in a distant band can pull a mark far out, and the centre too.", "Densities of states are of both spins, and are converged to about 5%, except beside narrow peaks and in dips. Those at the Fermi level are averaged over about 0.1 eV, so beside a steep edge they take in its tail.", "The rest of the states lies in shells that aren't named, such as most elements' outer s, or in no orbital, as between the atoms. Most metals' empty p shells aren't projected on, so their neighbours' counts and shares take in part of that weight.", "The empty d shell of Ba is projected on for the shares, and not for the counts.", "The d shell of Ba is wide enough to take in part of the neighbours' states, so its weight at the Fermi level can be too high.", "These states are calculated without spin–orbit coupling, which would split Ba 5p and Pt 5d."], "values": {"filled_shells": {"Ba 5p": {"electrons_per_atom": 6.0, "centre_eV": -14.18, "lower_mark_eV": -14.4, "upper_mark_eV": -14.0}, "Pd 4d": {"electrons_per_atom": 9.7, "centre_eV": -2.92, "lower_mark_eV": -3.2, "upper_mark_eV": -2.8}, "Pt 5d": {"electrons_per_atom": 9.5, "centre_eV": -3.02, "lower_mark_eV": -3.3, "upper_mark_eV": -2.8}}, "states_at_the_fermi_level_per_eV_per_atom": 0.44, "mean_states_per_eV_per_atom_in_ranges_from_the_fermi_level": {"−1.5 to 0 eV": 0.44, "−0.3 to 0 eV": 0.44, "0 to 0.3 eV": 0.68, "0 to 1.5 eV": 1.1}, "shares_at_the_fermi_level_percent": {"Ba 5d": 66, "Pt 5d": 2, "the rest": 32}, "states_at_the_fermi_level_per_eV_per_atom_of_its_element": {"Ba 5d": 0.43, "Pd 4d": 0.021, "Pt 5d": 0.026}}, "structure": {"cell": {"a": 9.119, "c": 22.232}, "sites": [["Ba", "6c", 0, 0, 0.2577], ["Ba", "18h", 0.1649, 0.8351, 0.5911], ["Pd", "3a", 0, 0, 0], ["Pt", "9e", 0.5, 0, 0]], "relaxed_in": "r²SCAN+rVV10", "starting_structure": "a calculated one from the Alexandria database"}, "ground_state": {"method": "r²SCAN+rVV10", "program": "our DFT code", "energy_above_hull_meV_per_atom": 1, "magnetic_order": "none"}, "notes_on_the_results": {"notes": ["Within 1.5 eV of the Fermi level the density of states, per eV and atom and averaged over about 0.1 eV, is highest (1.89) at the upper end of that range. Within 1.5 eV of the Fermi level it is lowest (0.064) at the lower end of that range."]}, "run_times": {"this_property": ["Our DFT code, r²SCAN+rVV10 single point with density of states, 2 runs (12 atoms, 5×5×5 k-mesh, 9×9×9 k-mesh for the density of states): 47 to 55 s each on 16 vCPUs (AMD EPYC).", "Of these, the runs added for the analysis of the shells (methods run: r²SCAN+rVV10) used 13 vCPU-minutes.", "Of these, the runs added for the analysis of the Fermi level (methods run: r²SCAN+rVV10) used 15 vCPU-minutes.", "A calculation may also rest on runs that weren't added for it."]}}